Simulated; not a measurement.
{"formula": "TiGe2O6", "space_group": "C2/c", "property": "point defect", "of": {"defect": "Al on Ge's site"}, "method": {"name": "HSE06 supercell at one k-point, with the atoms held where r²SCAN left them after a search in PBEsol, and corrected for its size", "program": "VASP 6.6.1, with our DFT code for the band gap and the permittivities, and pydefect 0.10.1 for the correction", "known_error": "Only two deep acceptors' levels were checked, which were 0.06 and 0.13 eV deeper than measured; it binds localised holes less deeply than our study in r²SCAN, by up to 2 eV in the widest gaps."}, "notes": ["Charges from +3 to −1 were calculated, in a supercell of 72 atoms whose images lie 10.0 Å apart. There, at one mean-value k-point, away from Γ, VASP relaxed 18 defect structures with PBEsol, and then, with r²SCAN, the best at each charge that the defect held. A relaxation stops, often at its first step in the second functional, once it is predicted to gain under 4 meV more in the first or 8 meV in the second, and that gain is counted. One that runs out of steps may have up to 50 meV left. The size correction (after Kumagai and Oba) uses a static permittivity of 9.3 to 13.0 by axis.", "Only the nearest neighbours are listed, so longer bonds may be left out.", "In such a compound of Ti, HSE06's gap may be too wide as well as too narrow, and the levels' depths err with it.", "The remaining notes are on the crystal's structure and ground state.", "In a wide-gap oxide of Ti, V, Nb, Ta, Mo or W, the gap in r²SCAN is typically 0 to 15% below the measured edge of absorption, by our tests."], "caution": "Some of these results are doubtful; see the notes after them.", "values": {"host_band_gap_eV": 5.13, "stable_charges": null, "transition_levels": [{"charges": "+2/-1", "above_valence_band_eV": null, "below_conduction_band_eV": null}]}, "structure": {"cell": {"a": 9.969, "b": 8.89, "c": 5.554, "beta": 109.84}, "sites": [["Ti", "4e", 0, 0.1019, 0.25], ["Ge", "8f", 0.2049, 0.4139, 0.2572], ["O", "8f", 0.1075, 0.0681, 0.6251], ["O", "8f", 0.1346, 0.5232, 0.4444], ["O", "8f", 0.1418, 0.23, 0.2448]], "relaxed_in": "r²SCAN", "starting_structure": "a calculated one from the Materials Project"}, "ground_state": {"method": "r²SCAN", "program": "our DFT code", "energy_above_hull_meV_per_atom": 51, "magnetic_order": "none"}, "notes_on_the_results": {"notes": ["VASP then ran HSE06 on five of the defect's structures and on the perfect cell, with the atoms held. Those are the states that were stable in r²SCAN or might become so, and the hybrid hasn't tested any other charge. The valence-band top is the perfect cell's highest level, moved by r²SCAN's step from its k-point to the true top, and the gap of 5.1 eV is HSE06's by our DFT code.", "The study in r²SCAN has these doubts. The closed shell at a charge of +1 came out unstable beside a stable open one, from whose structure it wasn't started. So a lower form or spin of it may have been missed, and its energy and levels aren't settled. By this method a hole also traps itself in the perfect crystal, by 0.80 eV, so no more than the rest of its depth binds it to the defect. The hybrid ran only on its structures, so a level beside a charge of +1 isn't settled here either.", "As the Fermi level rises through the gap, the defect's charge seems to go from +2 to −1. (+2/−1) isn't settled, and came out 1.27 eV above the valence-band top and 3.86 eV below the conduction-band bottom. It takes more than one electron at once (negative U), and there the charge +1 lies 0.43 eV higher and 0 lies 0.13 eV higher.", "Counting from the valence-band top, the study from r²SCAN's energies, in the same gap, has (+2/0) unsettled at 0.93 eV; (0/−1) at 1.62 eV. That study's energy at a charge of 0 isn't plain r²SCAN's, whose self-interaction tends to spread a carrier. The trapped hole's energy is taken from its orbital, as calculated in the same structure without that carrier. Not all of that study's levels are settled.", "At a charge of −1, it has 4 O at 1.72 to 1.81 Å, where Ge had 4 O at 1.73 to 1.77 Å. At a charge of +2, with one unpaired electron and 92% of the atoms' spin on two O, it has 4 O at 1.71 to 1.92 Å, where Ge had 4 O at 1.73 to 1.77 Å (of which 1 O is now 2.12 Å away), and lies 0.6 Å off the site, and one O atom has moved 1.3 Å off its site, and two O have formed a bond of 1.37 Å.", "At a charge of +2, HSE06 leaves a force of 1.3 eV/Å, net of any in the perfect cell, on an atom, so that state might gain up to some tenths of an eV by relaxing. With self-interaction taken out, the study in r²SCAN traps a hole 1.62 eV from the valence-band top, at a charge of 0. Methods can differ by half an eV or more on such a carrier, even on one structure.", "The remaining notes are on the crystal's structure and ground state.", "The crystal's relaxation moved far from the starting structure."]}, "run_times": {"this_property": ["Our DFT code, r²SCAN single point (18 atoms, 36 k-points): 6 s on 4 vCPUs (AMD EPYC).", "Our DFT code, HSE06 single point with band energies (18 atoms, 30 k-points, bands at 3 k-points): 42 s on 16 vCPUs (AMD EPYC).", "Our DFT code, r²SCAN single point with band energies (18 atoms, 90 k-points, bands at 4 k-points): 39 s on 4 vCPUs (AMD EPYC 7R43).", "Our DFT code, r²SCAN DFPT Γ-point phonons, permittivity and Born charges with their ground state (18 atoms, 36 k-points, further k-points of its own for the field's response): 60 s on 16 vCPUs (Intel Xeon).", "pydefect, finite-size charge corrections, 35 runs: 1 to 4 s each on 4 vCPUs, summing to 70 s.", "Its runs, timed or not, include those on the perfect crystal, and the semilocal search for the defect's structures."]}}